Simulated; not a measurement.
{"formula": "NaBiMoO4(SO4)", "space_group": "I-4", "property": "spin–orbit splittings at the band edges", "method": {"name": "r²SCAN with spin–orbit coupling", "program": "dft", "known_error": "In our tests on 11 semiconductors with no atom heavier than tellurium, r²SCAN's split-off energies were typically 5% under the measured ones (in Carrier and Wei, arXiv:cond-mat/0403409), while its gaps are usually too narrow, and its spin splittings have had only one test against measurement (Sakano et al., arXiv:1205.3005)."}, "notes": ["The bands, and so the gap, were made self-consistent with spin–orbit coupling, with no atom moved.", "Coordinates of k are in the reciprocal axes of the conventional cell.", "The remaining notes are on the crystal's structure and ground state.", "With spin–orbit coupling a gap in r²SCAN is usually too narrow, so it needn't be nearer the real one than the gap without."], "values": {"r²SCAN_gap_without_the_coupling_eV": 3.66, "r²SCAN_gap_with_the_coupling_eV": 3.16, "valence_top_at": "zone-boundary point k = (0.5, 0, 0.5)", "conduction_bottom_at": "near k = (0.15, 0.35, 0)", "valence_spin_splitting_meV": 0, "valence_spin_splitting_coefficient_α_eV_Å": "under 0.05", "conduction_spin_splitting_meV": 450}, "structure": {"cell": {"a": 5.094, "c": 11.65}, "sites": [["Na", "2a", 0, 0, 0], ["Bi", "2c", 0, 0.5, 0.25], ["Mo", "2b", 0, 0, 0.5], ["S", "2d", 0, 0.5, 0.75], ["O", "8g", 0.1313, 0.2978, 0.8222], ["O", "8g", 0.1286, 0.7384, 0.417]], "relaxed_in": "r²SCAN", "starting_structure": "a calculated one from the Open Quantum Materials Database"}, "ground_state": {"method": "r²SCAN", "program": "dft", "energy_above_hull_meV_per_atom": 15, "magnetic_order": "none"}, "notes_on_the_results": {"notes": ["Without the coupling, neither edge is a threefold level that lies clear of the other bands, so no split-off energy is given.", "Spins at the valence edge: the band's two branches lie within 1 meV of each other. Near the zone-boundary point k = (0.5, 0, 0.5) they have no splitting that is linear in k, or one with a coefficient under 0.05 eV Å. The fit gives about 0.022, which is too small to be resolved here.", "Spins at the conduction edge: the band's two branches lie 454 meV apart. The edge is a valley away from the k-points at which time reversal makes them meet, so it has no linear coefficient. Of such points the band comes nearest to the edge at the zone-boundary point k = (0.5, 0, 0.5), 186 meV higher, near which its branches part by 2αk, with α of 0.99 eV Å roughly along [3 2 0], 0.62 roughly along [1 −2 1], and next to nothing at right angles to both.", "The remaining notes are on the crystal's structure and ground state.", "Without spin–orbit coupling, a wide gap in r²SCAN of an oxide of Bi is typically within about 10% of the measured edge of absorption."]}, "run_times": {"this_property": ["r²SCAN+SOC single point with band energies (12 atoms, 75 k-points, with a search for the band edges over many further k-points): 24 s on 16 vCPUs (Intel Xeon)."]}}